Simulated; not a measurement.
{"formula": "Y2Zr2O5S2", "space_group": "I4/mmm", "property": "refractive index and optical absorption", "method": {"name": "r²SCAN by independent particles, moved to HSE06's gap, without excitons, local fields, phonons or spin–orbit coupling", "program": "dft", "known_error": "In our tests on 54 crystals with direct gaps over 1.2 eV, it missed the refractive index measured below the gap by 3% on average, while Abbe numbers were about a quarter too high, and absorption near the edge was often only half the measured."}, "notes": ["The onsets share the error of HSE06's gap. In our tests on 150 semiconductors to which it gave 1 to 4 eV, HSE06 missed the measured gap by 0.3 eV on average, and was up to about 1 eV too narrow in ionic ones.", "The remaining notes are on the crystal's structure and ground state.", "The gap in r²SCAN is typically 20 to 30% too narrow, by our tests."], "structure": {"cell": {"a": 3.922, "c": 23.821}, "sites": [["Y", "4e", 0, 0, 0.3272], ["Zr", "4e", 0, 0, 0.0824], ["O", "2a", 0, 0, 0], ["O", "8g", 0, 0.5, 0.1083], ["S", "4e", 0, 0, 0.2077]], "relaxed_in": "r²SCAN", "starting_structure": "a calculated one from the Alexandria database"}, "values": {"refractive_index_at_long_wavelengths": 2.19, "electronic_permittivity": 4.77, "refractive_index_at_589_nm": 2.25, "birefringence_at_long_wavelengths": 0.005, "birefringence_at_589_nm": 0.001, "abbe_number": 24, "onset_of_direct_absorption_at_1_per_μm_eV": 4.07, "onset_above_band_gap_eV": 0.68, "onset_of_direct_absorption_at_10_per_μm_eV": 4.84, "direct_absorption_at_589_nm_per_μm": 0, "efficiency_of_an_ideal_solar_cell_0.5_μm_thick_by_direct_absorption_percent": 1.0}, "ground_state": {"method": "r²SCAN", "program": "dft", "energy_above_hull_meV_per_atom": 36, "magnetic_order": "none"}, "notes_on_the_results": {"notes": ["Every transition is moved up by 0.68 eV, which makes the least direct gap 3.38 eV, as in HSE06. That is also its band gap.", "The transition across r²SCAN's least direct gap, at Γ, is weak: its Kane energy 2|p|²/m is 0.55 eV, as a mean over polarisations (0.82 across c and 0.00 along c). That is summed over the 2 transitions within about 0.03 eV of the lowest. The first transition at that point whose mean Kane energy is 1 eV or more lies 0.98 eV higher.", "Direct absorption that is under 1 per μm, but can still matter in a thick piece, begins at the least direct gap of 3.38 eV.", "Some polarisation reaches 1 per μm at 3.41 eV, and at 4.64 eV all of them do, a spread of 1.22 eV. By axis, it is first reached at 3.41 eV across c and 4.64 eV along c. In between, the strongest absorption falls back to 1.1 per μm, at 3.91 eV.", "Up to 10 eV, the mean ε₂, smoothed, has peaks of 9.1 at 6.5 eV and 9.4 at 7.3 eV."]}, "run_times": {"this_property": ["HSE06 single point with band energies (11 atoms, 49 k-points, bands at 1 k-point): 15 s on 16 vCPUs (AMD EPYC).", "r²SCAN single point with independent-particle optics, 2 runs (11 atoms, 100 k-points): 11 s (1 k-point for the optics, 39 empty bands) and 1.8 min (58 empty bands) on 4 vCPUs (AMD EPYC).", "Together these used 12 vCPU-minutes."]}}